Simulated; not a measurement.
{"formula": "Ra2BiAmO6", "space_group": "C2/m", "property": "altermagnetism and spin splitting", "method": {"name": "r²SCAN", "program": "dft", "known_error": "Its classing of a given order agreed with a second analysis for all 137 antiferromagnets in our tests, so it is as sure as the calculated order and structure."}, "notes": ["The values leave out spin–orbit coupling.", "The remaining notes are on the crystal's structure and ground state.", "Nearly all the compounds of Am and Ra from which the hull is built are copies of like elements' compounds, so a missing competing phase is likelier than usual.", "A partly filled 5f shell has several states in r²SCAN, and a calculation can end in one that is up to 0.1 eV per atom above the lowest, with another gap and another ranking of the magnetic orders. In our tests against measurement, r²SCAN bound trivalent americium too weakly, by about 0.8 eV for each Am atom, and tetravalent by 0.4. So it can make americium divalent where it really isn't.", "The moments on americium are the spins alone, without the orbital moment. In trivalent americium, the usual kind, the orbital moment cancels the spin, so americium may really have no moment.", "r²SCAN puts the filled 5f levels of americium too high and the empty ones too low, so the real gap may be much wider than r²SCAN's, as it was by 1.5 to 2 eV in our tests of three dioxides.", "r²SCAN can choose the wrong magnetic order, or give one to a crystal that really has none."], "values": {"is_altermagnet": false, "largest_spin_moment_within_a_sphere_μB": 4.24}, "structure": {"cell": {"a": 10.837, "b": 6.245, "c": 6.279, "beta": 125.47}, "sites": [["Ra", "4i", 0.2498, 0, 0.752], ["Bi", "2a", 0, 0, 0], ["Am", "2d", 0, 0.5, 0.5], ["O", "4i", 0.2582, 0, 0.3024], ["O", "8j", 0.024, 0.2573, 0.7654]], "relaxed_in": "r²SCAN", "starting_structure": "a guess, made by putting other elements into another crystal's structure, with its cell estimated from like compounds, by learned potentials and a fit to DFT's volumes"}, "ground_state": {"method": "r²SCAN", "program": "dft", "energy_above_hull_meV_per_atom": 0, "magnetic_order": "antiferromagnetic"}, "notes_on_the_results": {"notes": ["In the calculated order, spins are opposed in 2/5 of the Am–Am pairs at 6.25 Å and in all at 6.28 Å. The real crystal's pattern can be another.", "It isn't an altermagnet, since a translation takes one spin's atoms to the other's, which makes the two spins' bands the same at every k-point. None of the orders that were searched is one."]}}